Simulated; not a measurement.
{"formula": "CaAu11Ga", "space_group": "C2/m", "property": "electric field gradients and quadrupole couplings", "method": {"name": "r²SCAN", "program": "dft", "known_error": "These runs use's own PAW data, which differ from the ground state's."}, "notes": ["The gradients are for atoms at rest. Vzz is the tensor's principal value of largest size. A coupling is the size of eQVzz/h, for the isotope's tabulated quadrupole moment Q (Stone, IAEA, INDC(NDS)-0833, 2021). A site's number counts its element's sites in the structure's order.", "Spin–orbit coupling is left out, which can move the gradients at and beside Au. In our tests it moved some heavy elements' by next to nothing, and Bi's in Bi₂Se₃ by over half."], "caution": "Some of these results are doubtful; see the notes after them.", "structure": {"cell": {"a": 5.471, "b": 13.44, "c": 6.996, "beta": 107.62}, "sites": [["Ca", "2a", 0, 0, 0], ["Au", "2c", 0, 0, 0.5], ["Au", "4e", 0.25, 0.25, 0], ["Au", "8j", 0.0739, 0.3953, 0.2187], ["Au", "8j", 0.1404, 0.1758, 0.3496], ["Ga", "2d", 0, 0.5, 0.5]], "relaxed_in": "r²SCAN", "starting_structure": "a calculated one from the Alexandria database"}, "values": {"sites": {"Ca": {"Vzz_1e21_V_per_m2": -0.35, "asymmetry": 0.38, "isotope": "43Ca", "quadrupole_coupling_size_MHz": 0.348, "highest_NQR_line_MHz": 0.074}, "Au1": {"Vzz_1e21_V_per_m2": 14.2, "asymmetry": 0.93, "Vzz_axis": "at 53° to its shortest bond (to Ga)", "isotope": "197Au", "quadrupole_coupling_size_MHz": 188, "highest_NQR_line_MHz": 107}, "Au2": {"Vzz_1e21_V_per_m2": -17.5, "asymmetry": 0.97, "Vzz_axis": "at 25° to its shortest bond (to Au)", "isotope": "197Au", "quadrupole_coupling_size_MHz": 232, "highest_NQR_line_MHz": 133}, "Au3": {"Vzz_1e21_V_per_m2": -16.5, "asymmetry": 0.12, "Vzz_axis": "at 35° to its shortest bond (to Ga)", "isotope": "197Au", "quadrupole_coupling_size_MHz": 218, "highest_NQR_line_MHz": 109}, "Au4": {"Vzz_1e21_V_per_m2": -12.7, "asymmetry": 0.56, "Vzz_axis": "at 26° to its shortest bond (to Au)", "isotope": "197Au", "quadrupole_coupling_size_MHz": 168, "highest_NQR_line_MHz": 88.5}, "Ga": {"Vzz_1e21_V_per_m2": -9.79, "asymmetry": 0.23, "isotope": "69Ga", "quadrupole_coupling_size_MHz": 40.5, "highest_NQR_line_MHz": 20.4}}}, "ground_state": {"method": "r²SCAN", "program": "dft", "energy_above_hull_meV_per_atom": 19, "magnetic_order": "none"}, "notes_on_the_results": {"notes": ["By Löwdin's projections in the DFT code, Au1's d orbitals hold 9.70 electrons, and dxy + dx²−y² − (dxz + dyz)/2 − dz² is −0.01, with z along the axis of Vzz; Au2's d orbitals hold 9.74 electrons, and dxy + dx²−y² − (dxz + dyz)/2 − dz² is +0.03, with z along the axis of Vzz; Au3's d orbitals hold 9.72 electrons, and dxy + dx²−y² − (dxz + dyz)/2 − dz² is +0.05, with z along the axis of Vzz. These counts move charge from anions to cations, so they compare only between sites with like neighbours, and to about 0.03 electron. A positive imbalance makes Vzz more positive, but uneven p orbitals, which aren't counted, often outweigh it.", "The gradient at Au1, Au2, Au3 and Au4 is less sure than the known error says. Those of linear gold(I) were 11 to 38% too small, and those of square-planar gold(III) up to 1.9 mm/s off, most of all where the measured one is near zero.", "At Ca and Ga, a coarser mesh of k-points may change the gradient by up to a quarter, or by 0.04 × 10²¹ V/m² where it is small.", "Where the asymmetry is near 1, Vzz's sign and axis say little."]}, "run_times": {"this_property": ["r²SCAN single point with electric field gradients (13 atoms, 864 k-points): 71 s on 16 vCPUs (Intel Xeon).", "r²SCAN single point with electric field gradients on a coarser k-mesh as a check (13 atoms, 420 k-points): 97 s on 4 vCPUs (Intel Xeon).", "r²SCAN single point (13 atoms, 420 k-points): 24 s on 16 vCPUs (AMD EPYC).", "Together these used 32 vCPU-minutes."]}}